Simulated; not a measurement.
{"formula": "InOCl", "space_group": "Pmmn", "property": "relaxed structure and formation energy", "method": {"name": "r²SCAN+rVV10", "program": "dft", "known_error": "On layered crystals in our tests, it missed measured formation enthalpies by 0.08 eV per atom and volumes by 1.9% on average. Its competing phases and elements may have used one too. Put on one zero, their energies agreed within 0.13 meV per atom in nine of ten, but about one magnetic run in fifty ended in another state."}, "notes": ["A learned potential took the relaxation's first steps, and DFT finished it. No distortion of lower symmetry was looked for, except any that an order of spins or orbitals brings, so the crystal may be unstable against one.", "The hull is built from a list of measured and predicted phases of these elements, in the same method. Most of those were relaxed by a learned potential and then loosely by DFT, which in a few left the potential's cell as it was.", "The formation energy is relative to fcc In, O₂ molecules and Cl₂ molecules.", "The gap in r²SCAN+rVV10 is typically 20 to 30% too narrow, by our tests."], "caution": "Some of these results are doubtful; see the notes after them.", "structure": {"origin_choice": 2, "cell": {"a": 3.533, "b": 4.077, "c": 8.064}, "sites": [["In", "2a", 0.25, 0.25, 0.1233], ["O", "2b", 0.25, 0.75, 0.0459], ["Cl", "2b", 0.25, 0.75, 0.6535]], "relaxed_in": "r²SCAN+rVV10", "before_relaxation": {"source": "a calculated one from the Materials Project", "space_group": "Pmmn", "origin_choice": 2, "cell": {"a": 3.548, "b": 4.1, "c": 8.406}, "sites": [["In", "2a", 0.25, 0.25, 0.1185], ["O", "2b", 0.25, 0.75, 0.0445], ["Cl", "2b", 0.25, 0.75, 0.6671]]}}, "values": {"formation_energy_eV_per_atom": -1.715, "energy_above_hull_meV_per_atom": 0, "cohesive_energy_eV_per_atom": 3.98, "band_gap_eV": 3.08, "gap_is_direct": false, "least_direct_gap_eV": 3.36, "density_g_per_cm3": 4.75, "volume_Å3_per_atom": 19.36, "magnetic_order": "none", "dimensions_of_bonding": 2, "is_polar": false, "nearest_neighbours_Å": {"In–O": 2.13, "In–Cl": 2.52}, "neighbours": {"In": "4 O (2 at 2.13 and 2 at 2.23 Å) and 2 Cl at 2.52 Å", "O": "4 In (2 at 2.13 and 2 at 2.23 Å)", "Cl": "2 In at 2.52 Å (89° apart)"}, "shortest_distances_of_other_pairs_Å": {"In–In": 3.35}, "lowest_mixture_of_other_formulas": [{"formula": "In2O3", "space_group": "Ia-3", "share_of_atoms": 0.556, "formation_energy_eV_per_atom": -1.909, "structure_is_from": "the Materials Project"}, {"formula": "InCl3", "space_group": "C2/m", "share_of_atoms": 0.444, "formation_energy_eV_per_atom": -1.461, "structure_is_by_analogy": true}], "energy_above_that_mixture_meV_per_atom": -5}, "measured": ["Measured: density 4.64 g/cm³."], "notes_on_the_results": {"notes": ["Through its 4 O and 2 Cl, In shares edges with 6 In, and corners with 2 In (In–O–In 146°).", "The strongest bonds, judged by their lengths, form layers, and the shortest contact between those is Cl–Cl at 3.66 Å.", "Learned potentials relaxed some other structures of this formula and put them higher, and DFT didn't calculate them, so one may still be lower.", "No moments survive from a start with parallel spins.", "The band gap is indirect, from the zone-boundary point k = (0.5, 0.5, 0) to Γ. The least direct gap lies at Γ. Here k is in the reciprocal axes of the conventional cell."]}, "run_times": {"relaxation_and_ground_state": ["r²SCAN+rVV10 single point (6 atoms, 80 k-points, spin-polarised): 9 s on 4 vCPUs (AMD EPYC).", "r²SCAN+rVV10 relaxation (6 atoms, 80 k-points, 7 steps): 12 s on 4 vCPUs (AMD EPYC).", "r²SCAN+rVV10 relaxation (6 atoms, 336 k-points, 2 steps): 5 s on 16 vCPUs (AMD EPYC).", "r²SCAN+rVV10 single point with band energies, 4 runs (6 atoms, 80 k-points): from 6 s (bands at 16 k-points) to 10 s (bands at 109 k-points) on 4 vCPUs (AMD EPYC), summing to 28 s.", "Together these used 4.6 vCPU-minutes."]}}